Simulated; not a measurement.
{"formula": "Li2Mg2RuPdSn2", "space_group": "P-4m2", "property": "orbital make-up of the electronic states", "method": {"name": "r²SCAN, with Löwdin's projections of the states", "program": "our DFT code", "known_error": "In our tests on 61 crystals, our DFT code and VASP agreed within 0.05 eV on a centre and 1 point on a share nine times in ten, but another choice of orbitals often changes a share by 10 to 60% of itself, and typically moves a centre by 0.1 eV, or by 0.3 for an early metal's d and 0.7 for a metal's p."}, "notes": ["Our DFT code projects the states on free atoms' orbitals, made orthogonal by Löwdin's method, and our own script averages over energy, so counts and shares are approximate.", "A shell's centre is the mean energy of the middle 80% of its filled states, over all its element's atoms, and its marks are the means around their 10% and 90% points. Its count includes its share of the bonds, so a formally empty shell has one too.", "Energies are from the Fermi level, and states are counted down to −12 eV, or −17 for Sn 5s and Sn 5p. A shell may have gaps between its marks, so its centre is a mean and needn't be a level. Weight in a distant band can pull a mark far out, and the centre too.", "Densities of states are of both spins, and are converged to about 5%, except beside narrow peaks and in dips. Those at the Fermi level are averaged over about 0.1 eV, so beside a steep edge they take in its tail.", "The rest of the states lies in shells that aren't named, such as most elements' outer s, or in no orbital, as between the atoms. Most metals' empty p shells aren't projected on, so their neighbours' counts and shares take in part of that weight.", "These states are calculated without spin–orbit coupling, which would split Sn 5p."], "structure": {"cell": {"a": 4.535, "c": 6.435}, "sites": [["Li", "1a", 0, 0, 0], ["Li", "1c", 0.5, 0.5, 0.5], ["Mg", "2g", 0, 0.5, 0.2501], ["Ru", "1b", 0.5, 0.5, 0], ["Pd", "1d", 0, 0, 0.5], ["Sn", "2g", 0, 0.5, 0.7615]], "relaxed_in": "r²SCAN", "starting_structure": "a calculated one from the Open Quantum Materials Database"}, "values": {"filled_shells": {"Ru 4d": {"electrons_per_atom": 7.9, "centre_eV": -1.8, "lower_mark_eV": -3.7, "upper_mark_eV": -0.5}, "Pd 4d": {"electrons_per_atom": 9.5, "centre_eV": -3.45, "lower_mark_eV": -4.5, "upper_mark_eV": -2.1}, "Sn 5s": {"electrons_per_atom": 1.4, "centre_eV": -8.08, "lower_mark_eV": -9.1, "upper_mark_eV": -4.1}, "Sn 5p": {"electrons_per_atom": 3.5, "centre_eV": -3.13, "lower_mark_eV": -5.1, "upper_mark_eV": -0.6}}, "states_at_the_fermi_level_per_eV_per_atom": 0.44, "mean_states_per_eV_per_atom_in_ranges_from_the_fermi_level": {"−1.5 to 0 eV": 0.5, "−0.3 to 0 eV": 0.44, "0 to 0.3 eV": 0.41, "0 to 1.5 eV": 0.28}, "shares_at_the_fermi_level_percent": {"Ru 4d": 39, "Sn 5p": 35, "Pd 4d": 5, "Sn 5s": 3, "the rest": 18}, "states_at_the_fermi_level_per_eV_per_atom_of_its_element": {"Ru 4d": 1.39, "Pd 4d": 0.17, "Sn 5s": 0.047, "Sn 5p": 0.62}}, "ground_state": {"method": "r²SCAN", "program": "our DFT code", "energy_above_hull_meV_per_atom": 12, "magnetic_order": "none"}, "notes_on_the_results": {"notes": ["Within 1.5 eV of the Fermi level the density of states, per eV and atom and averaged over about 0.1 eV, is highest (0.69) at −1.25 eV. Within 1.5 eV of the Fermi level it is lowest (0.13) at the upper end of that range."]}, "run_times": {"this_property": ["Our DFT code, r²SCAN single point with density of states (8 atoms, 384 k-points, 2,250-point k-mesh for the density of states): 28 s on 16 vCPUs (Intel Xeon)."]}}